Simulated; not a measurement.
{"formula": "CsIn2MoF8", "space_group": "P-1", "property": "Bader charges", "method": {"name": "r²SCAN+U (U = 2.7 eV on Mo), with Bader's analysis of the density", "program": "our DFT code", "known_error": "In our tests on over 100 crystals, our DFT code's and VASP's mean charges of an element differed by 0.01 e in the median, and by about 0.3 e at most, in perchlorates, where our DFT code's match a calculation with all the electrons."}, "notes": ["A Bader charge is not an oxidation state: in a salt it's usually smaller, and in an alloy it also counts how the atoms share the space.", "Our own script averages the atoms' charges, and gives any maximum of the density on a bond between two like atoms of a non-metal or metalloid to those atoms.", "The remaining notes are on the crystal's structure and ground state.", "The gap in r²SCAN+U may be too narrow, but a U on Mo or W can also open a gap in a crystal that is really a metal.", "r²SCAN+U can choose the wrong magnetic order, or give one to a crystal that really has none."], "caution": "The crystal's structure or ground state is in some doubt; see the notes after the results.", "values": {"mean_charges_e": {"Cs": 0.95, "In": 1.52, "Mo": 2.17, "F": -0.77}, "mean_basin_volumes_Å3": {"Cs": 37.4, "In": 18.4, "Mo": 12.8, "F": 16.4}}, "structure": {"cell": {"a": 5.104, "b": 5.831, "c": 8.388, "alpha": 80.48, "beta": 86.92, "gamma": 77.93}, "sites": [["Cs", "1a", 0, 0, 0], ["In", "2i", 0.4145, 0.3998, 0.6448], ["Mo", "1b", 0, 0, 0.5], ["F", "2i", 0.0662, 0.2546, 0.6324], ["F", "2i", 0.1358, 0.7305, 0.688], ["F", "2i", 0.3574, 0.9648, 0.3712], ["F", "2i", 0.4424, 0.2984, 0.8813]], "relaxed_in": "r²SCAN+U (U = 2.7 eV on Mo)", "starting_structure": "a calculated one from the Alexandria database"}, "ground_state": {"method": "r²SCAN+U", "program": "our DFT code", "energy_above_hull_meV_per_atom": 64, "magnetic_order": "antiferromagnetic"}, "notes_on_the_results": {"notes": ["The basins leave out 9% of the cell, where the density is under 0.001 electrons per bohr³.", "The remaining notes are on the crystal's structure and ground state.", "The lowest calculated mixture of competing phases rests on the fitted energy of Mo, with which that metal's compounds are usually off by 0.1 eV for each of its atoms, and seldom by over 0.3. Alloys and other metal-rich compounds of Mo are left out in r²SCAN+U, and one of them might lower the mixture."]}, "run_times": {"this_property": ["Our DFT code, r²SCAN+U single point with Bader charges (24 atoms, 96 k-points, spin-polarised): 2.1 min on 16 vCPUs (Intel Xeon)."]}}